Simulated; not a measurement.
{"formula": "MgCd2ZnTe4", "space_group": "I-4", "property": "point defect", "of": {"defect": "Mg on Zn's site"}, "method": {"name": "r²SCAN+rVV10 supercell at one k-point, searched from several starting structures in PBEsol, corrected for its size, and set against HSE06's band edges", "program": "VASP 6.6.1, with our DFT code for the band edges and the permittivity, and pydefect 0.10.1 for the correction", "known_error": "This sort of defect wasn't checked systematically, but donors' levels deeper than 0.1 eV were 0.4 eV from measured ones on average, and anion vacancies' 0.6 eV; formation energies were 0.5 eV off for Schottky and Frenkel pairs, nearly all in halides, and a like calculation of neutral oxygen vacancies was 0.8 eV off."}, "notes": ["Charges from +2 to −2 were calculated, in a supercell of 48 atoms whose images lie 11.9 Å apart. There, at one mean-value k-point, away from Γ, VASP relaxed 13 defect structures with PBEsol, and then, with r²SCAN+rVV10, the best at each charge that the defect held. A relaxation stops, often at its first step in the second functional, once it is predicted to gain under 4 meV more in the first or 8 meV in the second, and that gain is counted. One that runs out of steps may have up to 50 meV left. The size correction (after Kumagai and Oba) uses a static permittivity of 9.5 to 9.6 by axis.", "An electron that might trap itself beside it wasn't sought. Only the nearest neighbours are listed, so longer bonds may be left out.", "The remaining notes are on the crystal's structure and ground state.", "The gap in r²SCAN+rVV10 is typically 20 to 30% too narrow, by our tests.", "With spin–orbit coupling a gap in r²SCAN+rVV10 is usually too narrow, so it needn't be nearer the real one than the gap without."], "values": {"host_band_gap_eV": 2.14, "stable_charges": [0], "transition_levels": [], "formation_energy_with_fermi_level_at_valence_band_top_eV": {"0": -0.02}, "formation_energy_with_fermi_level_in_mid_gap_eV": -0.02, "growth_for_these_energies": {"favours_the_defect": "most", "chemical_potentials_from_elements_at_0_K_eV": {"Mg": -1.02, "Zn": -0.04}, "in_equilibrium_with": ["the phases into which the crystal would decompose, in its place", "solid CdTe from the Materials Project", "solid MgTe from the Materials Project"]}}, "structure": {"cell": {"a": 6.387, "c": 12.766}, "sites": [["Mg", "2a", 0, 0, 0], ["Cd", "2b", 0, 0, 0.5], ["Cd", "2c", 0, 0.5, 0.25], ["Zn", "2d", 0, 0.5, 0.75], ["Te", "8g", 0.2345, 0.2593, 0.8711]], "relaxed_in": "r²SCAN+rVV10", "starting_structure": "a calculated one from the Open Quantum Materials Database"}, "ground_state": {"method": "r²SCAN+rVV10", "program": "our DFT code", "energy_above_hull_meV_per_atom": 8, "magnetic_order": "none"}, "notes_on_the_results": {"notes": ["Aligned by the mean electrostatic potential, HSE06's valence-band top lies 0.25 eV below r²SCAN+rVV10's, and its conduction-band bottom 0.16 eV above r²SCAN+rVV10's, whose gap is 1.74 eV with the supercell's settings. These values leave out spin–orbit coupling, which narrows the ground state's gap by 0.26 eV. Unless it is said below, a deep level stays put while those edges move, so its depth changes by that edge's shift.", "The defect is neutral at every Fermi level, with no level in the gap.", "At a charge of 0, it has 4 Te at 2.77 Å, where Zn had 4 Te at 2.64 Å.", "These energies put the crystal 8 meV per atom above its competing phases of other formulas, which is within the functional's error, so it is taken as level with them, which narrows the chemical potentials' range or fixes them.", "When neutral it costs about nothing, so it mixes freely with the host."]}, "run_times": {"this_property": ["Our DFT code, r²SCAN single point, 2 runs (8 atoms): 14 s (128 k-points) and 20 s (32 k-points) on 4 vCPUs.", "Our DFT code, r²SCAN single point with band energies (8 atoms, 32 k-points, bands at 49 k-points): 5 s on 16 vCPUs (AMD EPYC).", "Our DFT code, r²SCAN single point with band energies, 2 runs (8 atoms): 6 s (75 k-points, bands at 4 k-points) and 12 s (32 k-points, bands at 13 k-points) on 4 vCPUs.", "Our DFT code, HSE06 single point with band energies (8 atoms, 32 k-points, bands at 1 k-point): 43 s on 16 vCPUs (Intel Xeon).", "Our DFT code, r²SCAN DFPT Γ-point phonons, permittivity and Born charges with their ground state (8 atoms, 75 k-points, 7×7×7 k-mesh for the density and further k-points of its own for the field's response): 3.4 min on 4 vCPUs (Intel Xeon 6975P-C).", "pydefect, finite-size charge corrections, 12 runs: 2 to 3 s each on 4 vCPUs (Intel Xeon), summing to 27 s.", "Its runs, timed or not, include those on the perfect crystal, and any on an element, but not those behind its hull of competing phases."]}}